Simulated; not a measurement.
{"formula": "Li3Sm3ZrSe8", "space_group": "R-3m", "property": "refractive index and optical absorption", "method": {"name": "r²SCAN+rVV10 by independent particles, moved to HSE06's gap, without excitons, local fields, phonons or spin–orbit coupling", "program": "our DFT code", "known_error": "We have no test with 4f electrons held in the core, and in our tests on 54 other crystals with direct gaps over 1.2 eV, it missed the refractive index measured below the gap by 3% on average."}, "notes": ["The 4f electrons of Sm are held in the core, so every transition from or to them is missing, and the real crystal can absorb light below these onsets.", "The onsets share the error of HSE06's gap. In our tests on six semiconductors with 4f electrons in the core, HSE06's gap was narrower than the measured one, mostly an edge of absorption, by 0.35 eV on average and by up to 0.6.", "The remaining notes are on the crystal's structure and ground state.", "Sm is calculated as trivalent, with its 4f electrons held in the core, so their moment and levels are left out. Its PAW file is pslibrary's, regenerated with an added f projector that was set by agreement with VASP.", "Sm's empty 4f level may really lie below the conduction band, and narrow the gap.", "The gap in r²SCAN+rVV10 is typically 20 to 30% too narrow, by our tests."], "caution": "Some of these results are doubtful; see the notes after them.", "values": {"refractive_index_at_long_wavelengths": 2.62, "electronic_permittivity": 6.84, "refractive_index_at_589_nm": 2.94, "refractive_index_at_589_nm_by_polarisation": {"across c": 3.04, "along c": 2.74}, "birefringence_at_long_wavelengths": 0.174, "birefringence_at_589_nm": 0.296, "abbe_number": null, "onset_of_direct_absorption_at_1_per_μm_eV": 2.28, "onset_above_band_gap_eV": 0.5, "onset_of_direct_absorption_at_10_per_μm_eV": 2.91, "direct_absorption_at_589_nm_per_μm": 0.42, "efficiency_of_an_ideal_solar_cell_0.5_μm_thick_by_direct_absorption_percent": 14.4}, "structure": {"cell": {"a": 8.158, "c": 19.246}, "sites": [["Li", "9d", 0.5, 0, 0.5], ["Sm", "9e", 0.5, 0, 0], ["Zr", "3a", 0, 0, 0], ["Se", "6c", 0, 0, 0.2467], ["Se", "18h", 0.1565, 0.8435, 0.0825]], "relaxed_in": "r²SCAN+rVV10", "starting_structure": "a calculated one from the Alexandria database"}, "ground_state": {"method": "r²SCAN+rVV10", "program": "our DFT code", "energy_above_hull_meV_per_atom": 16, "magnetic_order_without_4f_moments": "none"}, "notes_on_the_results": {"notes": ["Every transition is moved up by 0.42 eV, which makes the least direct gap 1.78 eV, as in HSE06. That is also its band gap.", "The transition across r²SCAN+rVV10's least direct gap, at Γ, is weak: its Kane energy 2|p|²/m is 0.02 eV, as a mean over polarisations (0.00 across c and 0.05 along c). The first transition at that point whose mean Kane energy is 1 eV or more lies 1.32 eV higher.", "Direct absorption that is under 1 per μm, but can still matter in a thick piece, begins at the least direct gap of 1.78 eV.", "Some polarisation reaches 1 per μm at 2.21 eV, and at 2.60 eV all of them do, a spread of 0.40 eV. By axis, it is first reached at 2.21 eV across c and 2.60 eV along c.", "Up to 9 eV, the mean ε₂, smoothed by 0.1 eV, has peaks of 8.8 at 3.3 eV and 9.8 at 6.5 eV.", "Light of 589 nm lies above the direct gap, so the index there is the real part of a complex one, which we haven't tested and which can change fast with the wavelength. The mean index rises by 0.3406 from 656 to 486 nm, for an Abbe number of 5.7, which doesn't count, since the crystal absorbs at or near those wavelengths.", "Sunlight (AM1.5G) offers 20.2 mA/cm² above the band gap of 1.78 eV, of which a film 500 nm thick on a mirror, with no reflection at its front, absorbs 10.7. With only the radiative loss of a perfect absorber with that gap, a film's efficiency would be 14.4%."]}, "run_times": {"this_property": ["Our DFT code, HSE06 single point with band energies (15 atoms, 50 k-points, bands at 2 k-points): 83 s on 16 vCPUs (AMD EPYC).", "Our DFT code, r²SCAN+rVV10 single point with independent-particle optics (15 atoms, 4×4×4 k-mesh, 179 bands, k·p interpolation between the k-points): 2.2 min on 4 vCPUs (Intel Xeon).", "Our DFT code, r²SCAN+rVV10 single point with independent-particle optics (15 atoms, 4×4×4 k-mesh, 1 k-point for the optics, 43 empty bands): 68 s on 4 vCPUs (Intel Xeon).", "Together these used 36 vCPU-minutes."]}}